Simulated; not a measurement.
{"series": "A molecule breaks one of a surface atom's bonds (the etchant: HF; the proton's relay: none; the surface: Ge(100)-(2×1), with one H on each dimer atom; the site: 1; the atom's end groups: F; the atom's bonds to the solid: 3; the kind of bond: one to the solid)", "what_changes": "the bond", "about": "These values are gathered from the members' own records, and the series may have further members that aren't given here. A pair of members is compared in the methods that have both. The methods disagree on it if two put it in opposite orders, each by more than any stated margin, and it's otherwise too close to tell if one is within that margin. Signs are counted likewise. A percentage is null where the mean size is within the margin. Agreement between methods doesn't show that they're right.", "quantities": [{"quantity": "the barrier from the lowest earlier minimum on the surface to the saddle, in eV", "methods_and_checks": ["Plane-wave PAW DFT on slabs in VASP 6.6.1, with no zero-point terms. A learned potential proposed the structures, r²SCAN+rVV10 converged them, and any other method is a single point on those. Where 17 saddles from the same search were set against experiments, mostly for small molecules on silicon and metals, r²SCAN+rVV10's energy from the gas was off by 0.38 eV on average (70% of their mean size), and too low in 16. Against seven measured activation energies of eliminations from silanes, halodisilanes and germanes in the gas, r²SCAN+rVV10 with zero-point terms was off by 0.18 eV on average (8%), and missed our mark on the changes between like reactions (0.28 eV off, or about 100% of their mean size). On those molecules ωB97M-V (7%) and CCSD(T) (5%) met our marks. The highest step of one atom's removal didn't predict the measured activation energies of eight whole etches of Si and SiO₂, and missed our mark. Three of those, all by halogens or their atoms, had a stage for which no path to a stable product was found, and the other five were off by 0.8 eV on average (about 80%). These checks, and any counts of repeated searches, are from calculations in our DFT code, another code. The quickest 26 of 28 steps that were searched afresh in both codes had the same sort of outcome, though in one a search found only a part of the path. Their r²SCAN+rVV10 barriers and other energies differed by a mean 0.018 eV (under 2%), and by at most 0.05 eV but for two reaction energies (0.13 and 0.28 eV), whose searches probably found different products. The other 2 weren't compared. RPBE has no dispersion term, so can put a state that dispersion binds, as it does a large adsorbed molecule, far too high. The methods' agreement is therefore also counted without it. A value “on a cluster” is a hybrid's on the slab, corrected to the named method on a cluster that is cut from it, and so isn't independent of that hybrid's."], "members": [{"member": "to *Ge (a back bond)", "r²SCAN+rVV10": 1.7, "HSE06-D3(BJ)": 1.87, "rev-vdW-DF2": 1.63, "RPBE": 1.71, "ωB97M-V on a cluster": 1.93}, {"member": "to *GeH (a dimer bond)", "r²SCAN+rVV10": 1.47, "HSE06-D3(BJ)": 1.55, "rev-vdW-DF2": 1.34, "RPBE": 1.38, "ωB97M-V on a cluster": 1.61}], "agreement": {"margin": 0.03, "all methods but RPBE and ωB97M-V on a cluster": {"on_each_member's_sign": {"agree": 2, "disagree": 0}, "on_each_pair's_order": {"agree": 1, "disagree": 0}}, "all methods": {"on_each_member's_sign": {"agree": 2, "disagree": 0}, "on_each_pair's_order": {"agree": 1, "disagree": 0}}, "HSE06-D3(BJ) against r²SCAN+rVV10": {"on_each_member's_sign": {"agree": 2, "disagree": 0}, "on_each_pair's_order": {"agree": 1, "disagree": 0}, "mean_difference": 0.125, "mean_absolute_difference_as_percent_of_the_mean_size": 7.9, "mean_absolute_difference_in_changes_between_members_as_percent_of_their_mean_size": 39.1}, "rev-vdW-DF2 against r²SCAN+rVV10": {"on_each_member's_sign": {"agree": 2, "disagree": 0}, "on_each_pair's_order": {"agree": 1, "disagree": 0}, "mean_difference": -0.1, "mean_absolute_difference_as_percent_of_the_mean_size": 6.3, "mean_absolute_difference_in_changes_between_members_as_percent_of_their_mean_size": 26.1}, "RPBE against r²SCAN+rVV10": {"on_each_member's_sign": {"agree": 2, "disagree": 0}, "on_each_pair's_order": {"agree": 1, "disagree": 0}, "mean_difference": -0.04, "mean_absolute_difference_as_percent_of_the_mean_size": 3.2, "mean_absolute_difference_in_changes_between_members_as_percent_of_their_mean_size": 43.5}, "ωB97M-V on a cluster against r²SCAN+rVV10": {"on_each_member's_sign": {"agree": 2, "disagree": 0}, "on_each_pair's_order": {"agree": 1, "disagree": 0}, "mean_difference": 0.185, "mean_absolute_difference_as_percent_of_the_mean_size": 11.7, "mean_absolute_difference_in_changes_between_members_as_percent_of_their_mean_size": 39.1}}}, {"quantity": "the largest rise on the whole way from the reactants to the products, any desorption included, in eV", "methods_and_checks": ["Plane-wave PAW DFT on slabs in VASP 6.6.1, with no zero-point terms. A learned potential proposed the structures, r²SCAN+rVV10 converged them, and any other method is a single point on those. Where 17 saddles from the same search were set against experiments, mostly for small molecules on silicon and metals, r²SCAN+rVV10's energy from the gas was off by 0.38 eV on average (70% of their mean size), and too low in 16. Against seven measured activation energies of eliminations from silanes, halodisilanes and germanes in the gas, r²SCAN+rVV10 with zero-point terms was off by 0.18 eV on average (8%), and missed our mark on the changes between like reactions (0.28 eV off, or about 100% of their mean size). On those molecules ωB97M-V (7%) and CCSD(T) (5%) met our marks. The highest step of one atom's removal didn't predict the measured activation energies of eight whole etches of Si and SiO₂, and missed our mark. Three of those, all by halogens or their atoms, had a stage for which no path to a stable product was found, and the other five were off by 0.8 eV on average (about 80%). These checks, and any counts of repeated searches, are from calculations in our DFT code, another code. The quickest 26 of 28 steps that were searched afresh in both codes had the same sort of outcome, though in one a search found only a part of the path. Their r²SCAN+rVV10 barriers and other energies differed by a mean 0.018 eV (under 2%), and by at most 0.05 eV but for two reaction energies (0.13 and 0.28 eV), whose searches probably found different products. The other 2 weren't compared. RPBE has no dispersion term, so can put a state that dispersion binds, as it does a large adsorbed molecule, far too high. The methods' agreement is therefore also counted without it. A value “on a cluster” is a hybrid's on the slab, corrected to the named method on a cluster that is cut from it, and so isn't independent of that hybrid's."], "members": [{"member": "to *Ge (a back bond)", "r²SCAN+rVV10": 1.7, "HSE06-D3(BJ)": 1.87, "rev-vdW-DF2": 1.63, "RPBE": 1.71, "ωB97M-V on a cluster": 1.93}, {"member": "to *GeH (a dimer bond)", "r²SCAN+rVV10": 1.47, "HSE06-D3(BJ)": 1.55, "rev-vdW-DF2": 1.34, "RPBE": 1.38, "ωB97M-V on a cluster": 1.61}], "agreement": {"margin": 0.03, "all methods but RPBE and ωB97M-V on a cluster": {"on_each_member's_sign": {"agree": 2, "disagree": 0}, "on_each_pair's_order": {"agree": 1, "disagree": 0}}, "all methods": {"on_each_member's_sign": {"agree": 2, "disagree": 0}, "on_each_pair's_order": {"agree": 1, "disagree": 0}}, "HSE06-D3(BJ) against r²SCAN+rVV10": {"on_each_member's_sign": {"agree": 2, "disagree": 0}, "on_each_pair's_order": {"agree": 1, "disagree": 0}, "mean_difference": 0.125, "mean_absolute_difference_as_percent_of_the_mean_size": 7.9, "mean_absolute_difference_in_changes_between_members_as_percent_of_their_mean_size": 39.1}, "rev-vdW-DF2 against r²SCAN+rVV10": {"on_each_member's_sign": {"agree": 2, "disagree": 0}, "on_each_pair's_order": {"agree": 1, "disagree": 0}, "mean_difference": -0.1, "mean_absolute_difference_as_percent_of_the_mean_size": 6.3, "mean_absolute_difference_in_changes_between_members_as_percent_of_their_mean_size": 26.1}, "RPBE against r²SCAN+rVV10": {"on_each_member's_sign": {"agree": 2, "disagree": 0}, "on_each_pair's_order": {"agree": 1, "disagree": 0}, "mean_difference": -0.04, "mean_absolute_difference_as_percent_of_the_mean_size": 3.2, "mean_absolute_difference_in_changes_between_members_as_percent_of_their_mean_size": 43.5}, "ωB97M-V on a cluster against r²SCAN+rVV10": {"on_each_member's_sign": {"agree": 2, "disagree": 0}, "on_each_pair's_order": {"agree": 1, "disagree": 0}, "mean_difference": 0.185, "mean_absolute_difference_as_percent_of_the_mean_size": 11.7, "mean_absolute_difference_in_changes_between_members_as_percent_of_their_mean_size": 39.1}}}, {"quantity": "the saddle's energy from the gas, in eV", "methods_and_checks": ["Plane-wave PAW DFT on slabs in VASP 6.6.1, with no zero-point terms. A learned potential proposed the structures, r²SCAN+rVV10 converged them, and any other method is a single point on those. Where 17 saddles from the same search were set against experiments, mostly for small molecules on silicon and metals, r²SCAN+rVV10's energy from the gas was off by 0.38 eV on average (70% of their mean size), and too low in 16. Against seven measured activation energies of eliminations from silanes, halodisilanes and germanes in the gas, r²SCAN+rVV10 with zero-point terms was off by 0.18 eV on average (8%), and missed our mark on the changes between like reactions (0.28 eV off, or about 100% of their mean size). On those molecules ωB97M-V (7%) and CCSD(T) (5%) met our marks. The highest step of one atom's removal didn't predict the measured activation energies of eight whole etches of Si and SiO₂, and missed our mark. Three of those, all by halogens or their atoms, had a stage for which no path to a stable product was found, and the other five were off by 0.8 eV on average (about 80%). These checks, and any counts of repeated searches, are from calculations in our DFT code, another code. The quickest 26 of 28 steps that were searched afresh in both codes had the same sort of outcome, though in one a search found only a part of the path. Their r²SCAN+rVV10 barriers and other energies differed by a mean 0.018 eV (under 2%), and by at most 0.05 eV but for two reaction energies (0.13 and 0.28 eV), whose searches probably found different products. The other 2 weren't compared. RPBE has no dispersion term, so can put a state that dispersion binds, as it does a large adsorbed molecule, far too high. The methods' agreement is therefore also counted without it. A value “on a cluster” is a hybrid's on the slab, corrected to the named method on a cluster that is cut from it, and so isn't independent of that hybrid's."], "members": [{"member": "to *Ge (a back bond)", "r²SCAN+rVV10": 1.14, "HSE06-D3(BJ)": 1.38, "rev-vdW-DF2": 1.12, "RPBE": 1.51, "ωB97M-V on a cluster": 1.42}, {"member": "to *GeH (a dimer bond)", "r²SCAN+rVV10": 0.91, "HSE06-D3(BJ)": 1.07, "rev-vdW-DF2": 0.83, "RPBE": 1.16, "ωB97M-V on a cluster": 1.12}], "agreement": {"margin": 0.03, "all methods but RPBE and ωB97M-V on a cluster": {"on_each_member's_sign": {"agree": 2, "disagree": 0}, "on_each_pair's_order": {"agree": 1, "disagree": 0}}, "all methods": {"on_each_member's_sign": {"agree": 2, "disagree": 0}, "on_each_pair's_order": {"agree": 1, "disagree": 0}}, "HSE06-D3(BJ) against r²SCAN+rVV10": {"on_each_member's_sign": {"agree": 2, "disagree": 0}, "on_each_pair's_order": {"agree": 1, "disagree": 0}, "mean_difference": 0.2, "mean_absolute_difference_as_percent_of_the_mean_size": 19.5, "mean_absolute_difference_in_changes_between_members_as_percent_of_their_mean_size": 34.8}, "rev-vdW-DF2 against r²SCAN+rVV10": {"on_each_member's_sign": {"agree": 2, "disagree": 0}, "on_each_pair's_order": {"agree": 1, "disagree": 0}, "mean_difference": -0.05, "mean_absolute_difference_as_percent_of_the_mean_size": 4.9, "mean_absolute_difference_in_changes_between_members_as_percent_of_their_mean_size": 26.1}, "RPBE against r²SCAN+rVV10": {"on_each_member's_sign": {"agree": 2, "disagree": 0}, "on_each_pair's_order": {"agree": 1, "disagree": 0}, "mean_difference": 0.31, "mean_absolute_difference_as_percent_of_the_mean_size": 30.2, "mean_absolute_difference_in_changes_between_members_as_percent_of_their_mean_size": 52.2}, "ωB97M-V on a cluster against r²SCAN+rVV10": {"on_each_member's_sign": {"agree": 2, "disagree": 0}, "on_each_pair's_order": {"agree": 1, "disagree": 0}, "mean_difference": 0.245, "mean_absolute_difference_as_percent_of_the_mean_size": 23.9, "mean_absolute_difference_in_changes_between_members_as_percent_of_their_mean_size": 30.4}}}, {"quantity": "the adsorption energy, in eV", "methods_and_checks": ["Plane-wave PAW DFT on slabs in VASP 6.6.1, with no zero-point terms. A learned potential proposed the structures, r²SCAN+rVV10 converged them, and any other method is a single point on those. Where 17 saddles from the same search were set against experiments, mostly for small molecules on silicon and metals, r²SCAN+rVV10's energy from the gas was off by 0.38 eV on average (70% of their mean size), and too low in 16. Against seven measured activation energies of eliminations from silanes, halodisilanes and germanes in the gas, r²SCAN+rVV10 with zero-point terms was off by 0.18 eV on average (8%), and missed our mark on the changes between like reactions (0.28 eV off, or about 100% of their mean size). On those molecules ωB97M-V (7%) and CCSD(T) (5%) met our marks. The highest step of one atom's removal didn't predict the measured activation energies of eight whole etches of Si and SiO₂, and missed our mark. Three of those, all by halogens or their atoms, had a stage for which no path to a stable product was found, and the other five were off by 0.8 eV on average (about 80%). These checks, and any counts of repeated searches, are from calculations in our DFT code, another code. The quickest 26 of 28 steps that were searched afresh in both codes had the same sort of outcome, though in one a search found only a part of the path. Their r²SCAN+rVV10 barriers and other energies differed by a mean 0.018 eV (under 2%), and by at most 0.05 eV but for two reaction energies (0.13 and 0.28 eV), whose searches probably found different products. The other 2 weren't compared. RPBE has no dispersion term, so can put a state that dispersion binds, as it does a large adsorbed molecule, far too high. The methods' agreement is therefore also counted without it. A value “on a cluster” is a hybrid's on the slab, corrected to the named method on a cluster that is cut from it, and so isn't independent of that hybrid's."], "members": [{"member": "to *Ge (a back bond)", "r²SCAN+rVV10": -0.56, "HSE06-D3(BJ)": -0.48, "rev-vdW-DF2": -0.51, "RPBE": -0.2, "ωB97M-V on a cluster": -0.51}, {"member": "to *GeH (a dimer bond)", "r²SCAN+rVV10": -0.56, "HSE06-D3(BJ)": -0.49, "rev-vdW-DF2": -0.52, "RPBE": -0.22, "ωB97M-V on a cluster": -0.49}], "agreement": {"margin": 0.03, "all methods but RPBE and ωB97M-V on a cluster": {"on_each_member's_sign": {"agree": 2, "disagree": 0}, "on_each_pair's_order": {"agree": 0, "disagree": 0, "too_close_to_tell": 1}}, "all methods": {"on_each_member's_sign": {"agree": 2, "disagree": 0}, "on_each_pair's_order": {"agree": 0, "disagree": 0, "too_close_to_tell": 1}}, "HSE06-D3(BJ) against r²SCAN+rVV10": {"on_each_member's_sign": {"agree": 2, "disagree": 0}, "on_each_pair's_order": {"agree": 0, "disagree": 0, "too_close_to_tell": 1}, "mean_difference": 0.075, "mean_absolute_difference_as_percent_of_the_mean_size": 13.4, "mean_absolute_difference_in_changes_between_members_as_percent_of_their_mean_size": null}, "rev-vdW-DF2 against r²SCAN+rVV10": {"on_each_member's_sign": {"agree": 2, "disagree": 0}, "on_each_pair's_order": {"agree": 0, "disagree": 0, "too_close_to_tell": 1}, "mean_difference": 0.045, "mean_absolute_difference_as_percent_of_the_mean_size": 8.0, "mean_absolute_difference_in_changes_between_members_as_percent_of_their_mean_size": null}, "RPBE against r²SCAN+rVV10": {"on_each_member's_sign": {"agree": 2, "disagree": 0}, "on_each_pair's_order": {"agree": 0, "disagree": 0, "too_close_to_tell": 1}, "mean_difference": 0.35, "mean_absolute_difference_as_percent_of_the_mean_size": 62.5, "mean_absolute_difference_in_changes_between_members_as_percent_of_their_mean_size": null}, "ωB97M-V on a cluster against r²SCAN+rVV10": {"on_each_member's_sign": {"agree": 2, "disagree": 0}, "on_each_pair's_order": {"agree": 0, "disagree": 0, "too_close_to_tell": 1}, "mean_difference": 0.06, "mean_absolute_difference_as_percent_of_the_mean_size": 10.7, "mean_absolute_difference_in_changes_between_members_as_percent_of_their_mean_size": null}}}, {"quantity": "the reaction energy, in eV", "methods_and_checks": ["Plane-wave PAW DFT on slabs in VASP 6.6.1, with no zero-point terms. A learned potential proposed the structures, r²SCAN+rVV10 converged them, and any other method is a single point on those. Where 17 saddles from the same search were set against experiments, mostly for small molecules on silicon and metals, r²SCAN+rVV10's energy from the gas was off by 0.38 eV on average (70% of their mean size), and too low in 16. Against seven measured activation energies of eliminations from silanes, halodisilanes and germanes in the gas, r²SCAN+rVV10 with zero-point terms was off by 0.18 eV on average (8%), and missed our mark on the changes between like reactions (0.28 eV off, or about 100% of their mean size). On those molecules ωB97M-V (7%) and CCSD(T) (5%) met our marks. The highest step of one atom's removal didn't predict the measured activation energies of eight whole etches of Si and SiO₂, and missed our mark. Three of those, all by halogens or their atoms, had a stage for which no path to a stable product was found, and the other five were off by 0.8 eV on average (about 80%). These checks, and any counts of repeated searches, are from calculations in our DFT code, another code. The quickest 26 of 28 steps that were searched afresh in both codes had the same sort of outcome, though in one a search found only a part of the path. Their r²SCAN+rVV10 barriers and other energies differed by a mean 0.018 eV (under 2%), and by at most 0.05 eV but for two reaction energies (0.13 and 0.28 eV), whose searches probably found different products. The other 2 weren't compared. RPBE has no dispersion term, so can put a state that dispersion binds, as it does a large adsorbed molecule, far too high. The methods' agreement is therefore also counted without it. A value “on a cluster” is a hybrid's on the slab, corrected to the named method on a cluster that is cut from it, and so isn't independent of that hybrid's."], "members": [{"member": "to *Ge (a back bond)", "r²SCAN+rVV10": -0.01, "HSE06-D3(BJ)": 0.21, "rev-vdW-DF2": 0.1, "RPBE": 0.43, "ωB97M-V on a cluster": 0.07}, {"member": "to *GeH (a dimer bond)", "r²SCAN+rVV10": -0.66, "HSE06-D3(BJ)": -0.5, "rev-vdW-DF2": -0.54, "RPBE": -0.16, "ωB97M-V on a cluster": -0.65}], "agreement": {"margin": 0.03, "all methods but RPBE and ωB97M-V on a cluster": {"on_each_member's_sign": {"agree": 1, "disagree": 0, "too_close_to_tell": 1}, "on_each_pair's_order": {"agree": 1, "disagree": 0}}, "all methods": {"on_each_member's_sign": {"agree": 1, "disagree": 0, "too_close_to_tell": 1}, "on_each_pair's_order": {"agree": 1, "disagree": 0}}, "HSE06-D3(BJ) against r²SCAN+rVV10": {"on_each_member's_sign": {"agree": 1, "disagree": 0, "too_close_to_tell": 1}, "on_each_pair's_order": {"agree": 1, "disagree": 0}, "mean_difference": 0.19, "mean_absolute_difference_as_percent_of_the_mean_size": 56.7, "mean_absolute_difference_in_changes_between_members_as_percent_of_their_mean_size": 9.2}, "rev-vdW-DF2 against r²SCAN+rVV10": {"on_each_member's_sign": {"agree": 1, "disagree": 0, "too_close_to_tell": 1}, "on_each_pair's_order": {"agree": 1, "disagree": 0}, "mean_difference": 0.115, "mean_absolute_difference_as_percent_of_the_mean_size": 34.3, "mean_absolute_difference_in_changes_between_members_as_percent_of_their_mean_size": 1.5}, "RPBE against r²SCAN+rVV10": {"on_each_member's_sign": {"agree": 1, "disagree": 0, "too_close_to_tell": 1}, "on_each_pair's_order": {"agree": 1, "disagree": 0}, "mean_difference": 0.47, "mean_absolute_difference_as_percent_of_the_mean_size": 140.3, "mean_absolute_difference_in_changes_between_members_as_percent_of_their_mean_size": 9.2}, "ωB97M-V on a cluster against r²SCAN+rVV10": {"on_each_member's_sign": {"agree": 1, "disagree": 0, "too_close_to_tell": 1}, "on_each_pair's_order": {"agree": 1, "disagree": 0}, "mean_difference": 0.045, "mean_absolute_difference_as_percent_of_the_mean_size": 13.4, "mean_absolute_difference_in_changes_between_members_as_percent_of_their_mean_size": 10.8}}}]}